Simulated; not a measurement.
{"formula": "AgCd2GaS4", "space_group": "Pmn2_1", "property": "electric field gradients and quadrupole couplings", "method": {"name": "r²SCAN", "program": "dft", "known_error": "In our tests on 74 crystals, 83 quadrupole couplings of various elements lay typically 10% from the measured ones, and within 25% four times in five, though small ones can be far off."}, "notes": ["The gradients are for atoms at rest. Vzz is the tensor's principal value of largest size. A coupling is the size of eQVzz/h, for the isotope's tabulated quadrupole moment Q (Stone, IAEA, INDC(NDS)-0833, 2021). A site's number counts its element's sites in the structure's order.", "The remaining notes are on the crystal's structure and ground state.", "r²SCAN puts Cu's and Ag's filled d levels too high, so such a compound's gap is typically 0.6 to 1.1 eV too narrow, and can close."], "caution": "Some of these results are doubtful; see the notes after them.", "structure": {"cell": {"a": 8.179, "b": 6.925, "c": 6.632}, "sites": [["Ag", "2a", 0, 0.1595, 0], ["Cd", "4b", 0.2471, 0.324, 0.496], ["Ga", "2a", 0, 0.8227, 0.4998], ["S", "2a", 0, 0.1338, 0.6144], ["S", "2a", 0, 0.8198, 0.1556], ["S", "4b", 0.2325, 0.675, 0.6125]], "relaxed_in": "r²SCAN", "starting_structure": "a measured one from the Crystallography Open Database"}, "values": {"sites": {"Ag": {"Vzz_1e21_V_per_m2": 2.47, "asymmetry": 0.13}, "Cd": {"Vzz_1e21_V_per_m2": 1.67, "asymmetry": 0.56}, "Ga": {"Vzz_1e21_V_per_m2": 0.26, "asymmetry": 0.95, "Vzz_axis": "at 31° to its shortest bond (to S)", "isotope": "69Ga", "quadrupole_coupling_size_MHz": 1.09, "highest_NQR_line_MHz": 0.621}, "S1": {"Vzz_1e21_V_per_m2": 5.84, "asymmetry": 0.47, "isotope": "33S", "quadrupole_coupling_size_MHz": 9.8, "highest_NQR_line_MHz": 5.08}, "S2": {"Vzz_1e21_V_per_m2": 6.69, "asymmetry": 0.71, "isotope": "33S", "quadrupole_coupling_size_MHz": 11.2, "highest_NQR_line_MHz": 6.07}, "S3": {"Vzz_1e21_V_per_m2": 5.65, "asymmetry": 0.66, "isotope": "33S", "quadrupole_coupling_size_MHz": 9.49, "highest_NQR_line_MHz": 5.08}}}, "ground_state": {"method": "r²SCAN", "program": "dft", "energy_above_hull_meV_per_atom": 0, "magnetic_order": "none"}, "notes_on_the_results": {"notes": ["By Löwdin's projections, Ga's p orbital along the axis of Vzz holds 0.57 electrons, and the two across it 0.57 each on average. These counts move charge from anions to cations, so they compare only between sites with like neighbours, and to about 0.03 electron. So small an imbalance says little about the gradient.", "Where the asymmetry is near 1, Vzz's sign and axis say little."]}, "run_times": {"this_property": ["r²SCAN single point with electric field gradients (16 atoms, 96 k-points): 37 s on 4 vCPUs (AMD EPYC).", "r²SCAN single point (16 atoms, 96 k-points): 46 s on 4 vCPUs (AMD EPYC).", "Together these used 5.5 vCPU-minutes."]}}